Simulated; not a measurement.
{"material": "amorphous Mg₀.₈Si₀.₂O₁.₂ on Si", "family": "amorphous insulators on silicon, germanium and other cubic channels", "design": {"channel": "Si", "host": "Mg", "guest": "Si", "share": 0.2, "nitrogen": 0}, "what": "one cell of amorphous Mg₀.₈Si₀.₂O₁.₂", "formula": "Mg48O72Si12", "method": "Quenched from the melt with the learned potential PET-MAD, which also gave the vibrations, and relaxed with its cell in r²SCAN (our DFT code). The gap with vibrations is from one snapshot, so its difference from the gap at rest is noisy. A gap is at Γ. It passes over one filled level for every 20 anions, and up to as many empty ones that are spread over fewer than ten atoms. The optical permittivity is from r²SCAN in VASP.", "check_against_measurements": {"summary": "This method failed its check, against internal photoemission from one group on 12 channels and photoemission from seven groups on silicon. Between channels, a change in the insulator's conduction edge over the channel's valence edge was 0.68 eV off (root mean square), where 0.5 was allowed and predicting no change gives 0.70. A change of insulator was 0.69 eV off for electrons, against 0.64, and 0.87 for holes, against 0.92. Without silica, both were about twice as far off as predicting no change. Against internal photoemission, the conduction edges of insulators other than silica lay 0.5 eV too low on silicon, on average, and 0.5 eV too high on germanium. Barriers for holes were 0.7 eV too high on average, and Al₂O₃'s and HfO₂'s on silicon 0.9 to 2.3 eV too high. Nine of the alloy channels weren't compared, SiGe among them. The channel's gap, which the barrier for electrons subtracts, is unchecked, as are the density, the permittivity and the bonds.", "properties": {}}, "caveats": ["By our own rule, a cell is partly crystallised if its cations' strongest Bragg peak is over half a perfect crystal's. Glassy ones have 0.15 to 0.4 of it, and some lie between.", "The hybrid's gaps of these glasses can miss those of real films by about 2 eV either way. Silica's is 9.9 eV against a measured 8.9 (Afanas'ev and Stesmans, 2000)."], "quench_ps": 14.7, "partly_crystallised": false, "density_g_cm3": 2.852, "optical_permittivity_zz": 2.692, "gap_ev": {"r2scan": 3.777, "hse06": 4.811, "dielectric_dependent_pbe0": 6.715, "dielectric_dependent_pbe0_with_vibrations": 6.62}, "cations": {"Mg": {"anions_around": 4.562, "median_bond_angstrom": 2.011}, "Si": {"anions_around": 4.0, "median_bond_angstrom": 1.633}}, "largest_force_left_ev_angstrom": 0.027, "structure_from_learned_potential": {"lattice_angstrom": [[11.571, 0.0, 0.0], [0.0, 11.571, 0.0], [0.0, 0.0, 11.571]], "sites_fractional": [["Mg", 0.5071, 0.2444, 0.3104], ["Mg", 0.2814, 0.3116, 0.1901], ["Mg", 0.9244, 0.2916, 0.7437], ["O", 0.8091, 0.093, 0.1624], ["O", 0.9877, 0.077, 0.5027], ["Mg", 0.1535, 0.9174, 0.9736], ["Mg", 0.6736, 0.5057, 0.3116], ["Mg", 0.0832, 0.768, 0.2648], ["Mg", 0.6383, 0.3297, 0.8802], ["O", 0.1896, 0.8716, 0.7953], ["O", 0.8568, 0.6157, 0.0185], ["Mg", 0.9126, 0.875, 0.8577], ["O", 0.9035, 0.5741, 0.8026], ["O", 0.6734, 0.5892, 0.8092], ["O", 0.4203, 0.5947, 0.736], ["O", 0.5926, 0.3682, 0.3857], ["O", 0.2017, 0.0376, 0.4463], ["O", 0.3428, 0.919, 0.6232], ["Mg", 0.8495, 0.6128, 0.5108], ["Si", 0.2915, 0.5322, 0.7244], ["Mg", 0.2643, 0.3466, 0.4283], ["O", 0.9006, 0.1219, 0.7616], ["Mg", 0.7261, 0.6772, 0.9407], ["O", 0.9956, 0.3999, 0.2356], ["O", 0.2522, 0.6935, 0.2802], ["Mg", 0.4661, 0.1372, 0.8002], ["Si", 0.5904, 0.6765, 0.1807], ["O", 0.7688, 0.3822, 0.2061], ["O", 0.1328, 0.8638, 0.1349], ["Si", 0.9631, 0.6085, 0.9276], ["O", 0.3743, 0.9948, 0.8281], ["Si", 0.426, 0.9027, 0.9281], ["O", 0.1814, 0.0898, 0.9492], ["Mg", 0.9631, 0.8077, 0.5383], ["Si", 0.0707, 0.0067, 0.4063], ["Si", 0.8713, 0.3827, 0.3001], ["Mg", 0.284, 0.8752, 0.4466], ["Mg", 0.2779, 0.0987, 0.2998], ["O", 0.2039, 0.6253, 0.7856], ["O", 0.5801, 0.7472, 0.629], ["Mg", 0.8267, 0.1299, 0.4546], ["Mg", 0.5019, 0.9924, 0.5798], ["O", 0.528, 0.4464, 0.9376], ["O", 0.6115, 0.2089, 0.7735], ["Mg", 0.2679, 0.6013, 0.4384], ["Mg", 0.4776, 0.6116, 0.9097], ["O", 0.9692, 0.2394, 0.0592], ["O", 0.6542, 0.9715, 0.6649], ["O", 0.578, 0.5799, 0.4477], ["Mg", 0.7811, 0.8304, 0.3144], ["Mg", 0.0489, 0.2575, 0.477], ["Mg", 0.0091, 0.1338, 0.9222], ["O", 0.5192, 0.4185, 0.5922], ["Mg", 0.5014, 0.7322, 0.4324], ["Si", 0.7101, 0.0394, 0.2411], ["Mg", 0.8006, 0.3696, 0.5361], ["O", 0.3737, 0.2073, 0.3996], ["Mg", 0.6314, 0.8371, 0.7667], ["O", 0.3164, 0.1309, 0.1341], ["O", 0.7479, 0.8364, 0.8916], ["Mg", 0.5721, 0.4008, 0.0959], ["O", 0.3257, 0.8558, 0.0105], ["O", 0.242, 0.5198, 0.5951], ["Mg", 0.2956, 0.1448, 0.5447], ["O", 0.0608, 0.2829, 0.8349], ["O", 0.8985, 0.2612, 0.3679], ["Mg", 0.9795, 0.9502, 0.1407], ["O", 0.3808, 0.4708, 0.3998], ["O", 0.7598, 0.0059, 0.3694], ["Mg", 0.0273, 0.2111, 0.2203], ["Mg", 0.408, 0.7545, 0.6661], ["O", 0.1662, 0.2501, 0.3097], ["Mg", 0.0194, 0.0368, 0.6739], ["Mg", 0.5804, 0.5763, 0.6498], ["O", 0.2267, 0.3067, 0.0265], ["O", 0.4834, 0.7992, 0.849], ["O", 0.5489, 0.8973, 0.446], ["Si", 0.2677, 0.9679, 0.7343], ["O", 0.7191, 0.6675, 0.2442], ["O", 0.4988, 0.7537, 0.2523], ["O", 0.0619, 0.5237, 0.974], ["O", 0.6709, 0.9098, 0.1952], ["Mg", 0.1923, 0.2772, 0.733], ["O", 0.1916, 0.2774, 0.5643], ["O", 0.0362, 0.0486, 0.2777], ["O", 0.9141, 0.8175, 0.219], ["O", 0.3511, 0.7289, 0.5053], ["O", 0.9826, 0.9732, 0.9709], ["O", 0.6478, 0.2578, 0.0309], ["Mg", 0.8799, 0.6615, 0.1765], ["Mg", 0.6579, 0.8886, 0.0282], ["O", 0.1298, 0.481, 0.4074], ["O", 0.9623, 0.3613, 0.5907], ["Mg", 0.7366, 0.1139, 0.7113], ["Mg", 0.5107, 0.9305, 0.2857], ["Mg", 0.1973, 0.6294, 0.9535], ["O", 0.8305, 0.4791, 0.3967], ["O", 0.7333, 0.2164, 0.5655], ["O", 0.5823, 0.1038, 0.2428], ["Mg", 0.6831, 0.8576, 0.5408], ["Mg", 0.5063, 0.1627, 0.077], ["O", 0.0038, 0.6494, 0.581], ["O", 0.3943, 0.2058, 0.9355], ["O", 0.5454, 0.5429, 0.1891], ["O", 0.4422, 0.1411, 0.63], ["O", 0.3457, 0.9407, 0.2981], ["Si", 0.7829, 0.5133, 0.7619], ["O", 0.1949, 0.0823, 0.6964], ["Si", 0.0972, 0.497, 0.2711], ["Si", 0.2745, 0.1729, 0.007], ["O", 0.0221, 0.6119, 0.2487], ["Mg", 0.0848, 0.7394, 0.7343], ["Mg", 0.3635, 0.3964, 0.9474], ["O", 0.7873, 0.3812, 0.8057], ["O", 0.0724, 0.8652, 0.4204], ["Mg", 0.5671, 0.257, 0.6145], ["O", 0.8102, 0.7731, 0.4732], ["O", 0.3422, 0.5744, 0.0126], ["Mg", 0.0747, 0.4954, 0.5709], ["O", 0.0235, 0.7325, 0.9012], ["Mg", 0.2926, 0.8345, 0.1798], ["Mg", 0.8006, 0.2444, 0.0918], ["Mg", 0.0704, 0.3569, 0.9853], ["O", 0.5235, 0.9836, 0.9914], ["O", 0.2126, 0.4684, 0.1993], ["Mg", 0.3463, 0.575, 0.1874], ["O", 0.9731, 0.8746, 0.6925], ["O", 0.7609, 0.5176, 0.6223], ["O", 0.2912, 0.4076, 0.7911], ["O", 0.6018, 0.7162, 0.0456], ["O", 0.4502, 0.3128, 0.166], ["Si", 0.5079, 0.4562, 0.4573]]}, "structure_after_r2scan": {"lattice_angstrom": [[11.494, 0.213, 0.016], [0.213, 11.656, 0.029], [0.016, 0.029, 11.546]], "sites_fractional": [["Mg", 0.506, 0.2501, 0.3099], ["Mg", 0.2792, 0.3129, 0.1917], ["Mg", 0.9233, 0.2898, 0.7402], ["O", 0.8068, 0.0818, 0.1513], ["O", 0.9852, 0.0783, 0.5021], ["Mg", 0.1595, 0.9211, 0.9772], ["Mg", 0.6718, 0.5088, 0.3107], ["Mg", 0.0835, 0.7684, 0.2632], ["Mg", 0.6377, 0.3269, 0.8785], ["O", 0.1933, 0.8695, 0.7969], ["O", 0.8568, 0.6164, 0.0202], ["Mg", 0.9153, 0.8745, 0.858], ["O", 0.9007, 0.5694, 0.8037], ["O", 0.6696, 0.5915, 0.811], ["O", 0.4216, 0.5918, 0.7334], ["O", 0.5954, 0.3696, 0.382], ["O", 0.2003, 0.0407, 0.4485], ["O", 0.3429, 0.9202, 0.6231], ["Mg", 0.854, 0.6101, 0.5094], ["Si", 0.2945, 0.5294, 0.7232], ["Mg", 0.2654, 0.349, 0.4336], ["O", 0.9011, 0.1227, 0.762], ["Mg", 0.7249, 0.6779, 0.9402], ["O", 0.9944, 0.4047, 0.2331], ["O", 0.2532, 0.692, 0.2819], ["Mg", 0.4723, 0.1288, 0.8051], ["Si", 0.5894, 0.6801, 0.1808], ["O", 0.7667, 0.3846, 0.2015], ["O", 0.1336, 0.8622, 0.1345], ["Si", 0.9615, 0.6061, 0.9264], ["O", 0.3729, 0.9944, 0.8279], ["Si", 0.4296, 0.9027, 0.9272], ["O", 0.1843, 0.0915, 0.9554], ["Mg", 0.9652, 0.8052, 0.5368], ["Si", 0.0707, 0.0084, 0.4065], ["Si", 0.8696, 0.3839, 0.2958], ["Mg", 0.2799, 0.8758, 0.4484], ["Mg", 0.2803, 0.101, 0.3031], ["O", 0.2056, 0.6238, 0.7846], ["O", 0.5791, 0.7475, 0.6279], ["Mg", 0.8259, 0.133, 0.4489], ["Mg", 0.5008, 0.9913, 0.5803], ["O", 0.5286, 0.4453, 0.9382], ["O", 0.6123, 0.2056, 0.7746], ["Mg", 0.2672, 0.603, 0.4398], ["Mg", 0.4767, 0.608, 0.9063], ["O", 0.969, 0.2369, 0.0612], ["O", 0.6545, 0.9691, 0.6664], ["O", 0.5739, 0.5792, 0.4487], ["Mg", 0.7795, 0.8318, 0.3154], ["Mg", 0.0497, 0.2587, 0.4749], ["Mg", 0.0104, 0.1334, 0.9206], ["O", 0.5221, 0.4165, 0.5912], ["Mg", 0.5, 0.7352, 0.4346], ["Si", 0.7088, 0.0388, 0.2376], ["Mg", 0.7925, 0.3709, 0.5361], ["O", 0.3761, 0.2073, 0.4028], ["Mg", 0.6304, 0.8344, 0.7675], ["O", 0.3233, 0.135, 0.1378], ["O", 0.7508, 0.8344, 0.8899], ["Mg", 0.5761, 0.4028, 0.0972], ["O", 0.3335, 0.8634, 0.0167], ["O", 0.2454, 0.5159, 0.594], ["Mg", 0.2936, 0.1444, 0.5475], ["O", 0.0587, 0.2831, 0.8348], ["O", 0.8988, 0.2598, 0.3587], ["Mg", 0.9759, 0.9527, 0.1391], ["O", 0.3807, 0.4694, 0.3982], ["O", 0.7618, 0.0095, 0.3657], ["Mg", 0.0299, 0.2115, 0.221], ["Mg", 0.4056, 0.7544, 0.6692], ["O", 0.1659, 0.2508, 0.3124], ["Mg", 0.0179, 0.035, 0.6724], ["Mg", 0.5801, 0.5772, 0.6449], ["O", 0.2246, 0.3066, 0.0281], ["O", 0.4814, 0.7959, 0.8471], ["O", 0.551, 0.898, 0.4452], ["Si", 0.2668, 0.9672, 0.7357], ["O", 0.7179, 0.6688, 0.2466], ["O", 0.4966, 0.7577, 0.2535], ["O", 0.063, 0.5204, 0.9728], ["O", 0.6666, 0.9111, 0.197], ["Mg", 0.1947, 0.2778, 0.7378], ["O", 0.1896, 0.28, 0.5681], ["O", 0.0369, 0.0496, 0.2771], ["O", 0.9115, 0.82, 0.2162], ["O", 0.3482, 0.7291, 0.508], ["O", 0.9862, 0.9734, 0.9674], ["O", 0.6484, 0.2569, 0.0308], ["Mg", 0.8798, 0.6649, 0.1769], ["Mg", 0.6647, 0.8904, 0.029], ["O", 0.1285, 0.478, 0.4092], ["O", 0.9575, 0.3611, 0.5868], ["Mg", 0.7384, 0.1105, 0.7094], ["Mg", 0.5085, 0.931, 0.2856], ["Mg", 0.1937, 0.6257, 0.9523], ["O", 0.8278, 0.4776, 0.3949], ["O", 0.7318, 0.2163, 0.5634], ["O", 0.5822, 0.1097, 0.2397], ["Mg", 0.6833, 0.8543, 0.5427], ["Mg", 0.5081, 0.169, 0.0782], ["O", 0.0068, 0.647, 0.5812], ["O", 0.3958, 0.2045, 0.9365], ["O", 0.5453, 0.5481, 0.1872], ["O", 0.4402, 0.1393, 0.6346], ["O", 0.3428, 0.9406, 0.3007], ["Si", 0.78, 0.5136, 0.7621], ["O", 0.1895, 0.0808, 0.6985], ["Si", 0.0949, 0.497, 0.2734], ["Si", 0.2769, 0.1737, 0.0099], ["O", 0.0205, 0.615, 0.2551], ["Mg", 0.0872, 0.7393, 0.7339], ["Mg", 0.3645, 0.3964, 0.9523], ["O", 0.7837, 0.3811, 0.8022], ["O", 0.0762, 0.8676, 0.4217], ["Mg", 0.5633, 0.2533, 0.6166], ["O", 0.8123, 0.7715, 0.4723], ["O", 0.3412, 0.5744, 0.0129], ["Mg", 0.0766, 0.4898, 0.5741], ["O", 0.0204, 0.7276, 0.8979], ["Mg", 0.2959, 0.8319, 0.1834], ["Mg", 0.8007, 0.2391, 0.0923], ["Mg", 0.0655, 0.3549, 0.9856], ["O", 0.5309, 0.9832, 0.9788], ["O", 0.2112, 0.4696, 0.2002], ["Mg", 0.3462, 0.5702, 0.1881], ["O", 0.9749, 0.8741, 0.69], ["O", 0.7594, 0.5217, 0.6219], ["O", 0.2941, 0.4067, 0.7928], ["O", 0.6038, 0.7224, 0.0475], ["O", 0.4481, 0.3215, 0.1644], ["Si", 0.5086, 0.4558, 0.4566]]}, "run_times": ["r²SCAN and HSE06 on the channel's crystal in our DFT code (8 atoms): 26 s on 16 vCPUs (Intel Xeon).", "melt, quench and vibrations of the glass with PET-MAD, 6 runs (132 atoms): 2,830 to 3,625 s each on 4 vCPUs (AMD EPYC).", "r²SCAN relaxation of the glass in our DFT code, 6 runs (132 atoms): 139 to 285 s each on 16 vCPUs (AMD EPYC, Intel Xeon).", "levels of the glass in our DFT code, once with HSE06 and twice with dielectric-dependent PBE0, 6 runs (132 atoms): 309 to 537 s each on 16 vCPUs (AMD EPYC, Intel Xeon).", "melt and quench of the insulator on the channel with PET-MAD, 9 runs (247 atoms): 826 to 21,298 s each on 16 vCPUs (AMD EPYC, Intel Xeon).", "r²SCAN relaxation of the stack in our DFT code, 9 runs (247 atoms): 110 to 315 s each on 16 vCPUs (AMD EPYC, Intel Xeon).", "melt and quench of the insulator on the channel with PET-MAD, with no result as it passed its time limit: 21,604 s on 16 vCPUs (AMD EPYC)."]}